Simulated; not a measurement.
{"formula": "K2Sn2S5", "space_group": "C2/c", "property": "refractive index and optical absorption", "method": {"name": "r²SCAN+rVV10 by independent particles, moved to HSE06's gap, without excitons, local fields, phonons or spin–orbit coupling", "program": "dft", "known_error": "In our tests on 54 crystals with direct gaps over 1.2 eV, it missed the refractive index measured below the gap by 3% on average, while Abbe numbers were about a quarter too high, and absorption near the edge was often only half the measured."}, "notes": ["The onsets share the error of HSE06's gap. In our tests on 150 semiconductors to which it gave 1 to 4 eV, HSE06 missed the measured gap by 0.3 eV on average, and was up to about 1 eV too narrow in ionic ones.", "The remaining notes are on the crystal's structure and ground state.", "The gap in r²SCAN+rVV10 is typically 20 to 30% too narrow, by our tests."], "values": {"refractive_index_at_long_wavelengths": 2.32, "electronic_permittivity": 5.39, "refractive_index_at_589_nm": 2.5, "refractive_index_at_589_nm_by_polarisation": {"along b": 2.43, "nearly perpendicular to the bc plane": 2.43, "at 5° from c": 2.64}, "birefringence_at_long_wavelengths": 0.139, "birefringence_at_589_nm": 0.207, "abbe_number": null, "onset_of_direct_absorption_at_1_per_μm_eV": 2.64, "onset_above_band_gap_eV": 0.24, "onset_of_direct_absorption_at_10_per_μm_eV": 3.08, "direct_absorption_at_589_nm_per_μm": 0, "efficiency_of_an_ideal_solar_cell_0.5_μm_thick_by_direct_absorption_percent": 8.6}, "structure": {"cell": {"a": 11.04, "b": 7.705, "c": 11.628, "beta": 108.19}, "sites": [["K", "8f", 0.2219, 0.1653, 0.3177], ["Sn", "8f", 0.0934, 0.3419, 0.9416], ["S", "4e", 0, 0.8236, 0.25], ["S", "8f", 0.02, 0.3677, 0.1191], ["S", "8f", 0.1965, 0.0476, 0.0396]], "relaxed_in": "r²SCAN+rVV10", "starting_structure": "a calculated one from the Materials Project"}, "ground_state": {"method": "r²SCAN+rVV10", "program": "dft", "energy_above_hull_meV_per_atom": 0, "magnetic_order": "none"}, "notes_on_the_results": {"notes": ["Every transition is moved up by 0.48 eV, which makes the least direct gap 2.62 eV, as in HSE06. The band gap in HSE06 is 2.40 eV, and without phonons nothing is absorbed between the two.", "The transition across r²SCAN+rVV10's least direct gap, at Γ, is weak: its Kane energy 2|p|²/m is 0.51 eV, as a mean over polarisations. Several states lie at each end, and the Kane energy is summed over those at one end. The first transition at that point whose mean Kane energy is 1 eV or more lies 0.26 eV higher.", "Some polarisation reaches 1 per μm at 2.62 eV, and at 2.72 eV all of them do, a spread of 0.10 eV. The first polarisation lies at 17° from a and the last along b, 90° apart.", "Up to 10 eV, the mean ε₂, smoothed, has peaks of 5.1 at 3.8 eV and 8.6 at 6.7 eV.", "The mean index rises by 0.2100 from 656 to 486 nm, for an Abbe number of 7.2, which doesn't count, since the crystal absorbs at or near those wavelengths.", "Sunlight (AM1.5G) offers 7.5 mA/cm² above the band gap of 2.40 eV, of which a film 500 nm thick on a mirror, with no reflection at its front, absorbs 4.5 by direct transitions. With only the radiative loss of a perfect absorber with that gap, a film's efficiency would be 8.6%."]}, "run_times": {"this_property": ["HSE06 single point with band energies (18 atoms, 24 k-points, bands at 3 k-points): 29 s on 16 vCPUs (AMD EPYC).", "r²SCAN+rVV10 single point with independent-particle optics, 2 runs (18 atoms, 48 k-points): 11 s (1 k-point for the optics, 32 empty bands) and 6.7 min (85 empty bands) on 16 vCPUs.", "Together these used 2.0 vCPU-hours."]}}